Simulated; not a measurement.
{"formula": "NbFeGe", "space_group": "P-62m", "property": "electric field gradients and quadrupole couplings", "method": {"name": "r²SCAN", "program": "dft", "known_error": "In our tests on 74 crystals, none a known magnet or with a U, 83 quadrupole couplings lay typically 10% from the measured ones, but small ones can be far off, and in four salts with nearly degenerate d orbitals Fe's Mössbauer splittings were mostly 1.6 to 3 times too large."}, "notes": ["The gradients are for atoms at rest. Vzz is the tensor's principal value of largest size. A coupling is the size of eQVzz/h, for the isotope's tabulated quadrupole moment Q (Stone, IAEA, INDC(NDS)-0833, 2021). A site's number counts its element's sites in the structure's order.", "The remaining notes are on the crystal's structure and ground state.", "r²SCAN puts the magnetic metals Cr, Fe and Co too low in energy beside many of their compounds, so one that has been made can seem unstable, most of all where that element is among its competing phases.", "r²SCAN can give a metal moments that are too large, or that the real one lacks, and can choose the wrong order."], "caution": "Some of these results are doubtful; see the notes after them.", "values": {"sites": {"Nb": {"Vzz_1e21_V_per_m2": 2.82, "asymmetry": 0.48, "Vzz_axis": "at right angles to c", "isotope": "93Nb", "quadrupole_coupling_size_MHz": 21.8, "highest_NQR_line_MHz": 3.56}, "Fe": {"Vzz_1e21_V_per_m2": -1.01, "asymmetry": 0.47}, "Ge1": {"Vzz_1e21_V_per_m2": -0.64, "asymmetry": 0.69, "isotope": "73Ge", "quadrupole_coupling_size_MHz": 3.04, "highest_NQR_line_MHz": 0.486}, "Ge2": {"Vzz_1e21_V_per_m2": 0.94, "asymmetry": 0.73, "isotope": "73Ge", "quadrupole_coupling_size_MHz": 4.44, "highest_NQR_line_MHz": 0.707}}}, "structure": {"cell": {"a": 6.546, "c": 3.553}, "sites": [["Nb", "3f", 0.4092, 0, 0], ["Fe", "3g", 0.7466, 0, 0.5], ["Ge", "1a", 0, 0, 0], ["Ge", "2d", "1/3", "2/3", 0.5]], "relaxed_in": "r²SCAN", "starting_structure": "a calculated one from the Alexandria database"}, "ground_state": {"method": "r²SCAN", "program": "dft", "energy_above_hull_meV_per_atom": 19, "magnetic_order": "antiferromagnetic"}, "notes_on_the_results": {"notes": ["By Löwdin's projections, Nb's d orbitals hold 4.47 electrons, and dxy + dx²−y² − (dxz + dyz)/2 − dz² is +0.06, with z along the axis of Vzz. These counts move charge from anions to cations, so they compare only between sites with like neighbours, and to about 0.03 electron. A positive imbalance makes Vzz more positive, but uneven p orbitals, which aren't counted, often outweigh it.", "At Fe, Ge1 and Ge2, a coarser mesh of k-points may change the gradient by up to a quarter, or by 0.04 × 10²¹ V/m² where it is small.", "The gradients are those of the magnetic state, whose order, uneven filling of the orbitals or slight distortion can give a site a gradient or an asymmetry that the structure's symmetry forbids. Where it makes a site's atoms differ, the largest is given. Vzz runs from +1.82 to +2.82 at Nb and from −1.01 to −0.71 at Fe. An NQR line leaves out the hyperfine field of that order, which would split it.", "The remaining notes are on the crystal's structure and ground state.", "The crystal lies 19 meV per atom above another structure of this formula, one from our own calculations in space group P4/nmm.", "A non-collinear magnetic order, of which none was calculated, is likely to be lower.", "In its magnetic order, a distortion strains the crystal by up to 0.3% and shifts atoms by up to 0.03 Å, which is averaged out in the structure that is given."]}, "run_times": {"this_property": ["r²SCAN single point with electric field gradients, 2 runs (18 atoms, spin-polarised): 71 s (360 k-points) and 2.3 min (672 k-points) on 16 vCPUs (AMD EPYC).", "r²SCAN single point (18 atoms, 360 k-points, spin-polarised): 78 s on 16 vCPUs (AMD EPYC).", "Together these used 76 vCPU-minutes."]}}